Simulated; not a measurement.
{"series": "Ions by the loss of X from P(NHtBu)X2, in the gas", "what_changes": "the ligand X", "about": "These values are gathered from the members' own records, and the series may have further members that aren't given here. A pair of members is compared in the methods that have both. The methods disagree on it if two put it in opposite orders, each by more than any stated margin, and it's otherwise too close to tell if one is within that margin. Signs are counted likewise. A percentage is null where the mean size is within the margin. Agreement between methods doesn't show that they're right.", "quantities": [{"quantity": "the threshold at 0 K of dissociative attachment, with the electron on what is lost, in eV", "methods_and_checks": ["A threshold is the least energy that an electron has to bring for the parts at rest, with no barrier or resonance calculated, and a negative one means that the step gives out energy. Single points in PySCF, in a triple-zeta basis with diffuse functions (quadruple zeta for CCSD(T)), on ωB97X-D3(BJ) structures, with a shared spin–orbit shift and, unless the value is vertical, zero-point energy. A member may never have been made. Each ion has the lowest form that any start reached. Other isomers weren't searched for, and may lie lower. Thresholds of attachment aren't checked against measurements."], "members": [{"member": "e⁻ + PH2(NHtBu) → PH(NHtBu) + H⁻ (X = H)", "ωB97M-V": 2.42, "PBE0-D3(BJ)": 2.45, "r²SCAN-D4": 2.35, "B2GP-PLYP-D3(BJ)": 2.57, "CCSD(T)": 2.46}, {"member": "e⁻ + PMe2(NHtBu) → PMe(NHtBu) + CH3⁻ (X = Me)", "ωB97M-V": 2.93, "PBE0-D3(BJ)": 2.92, "r²SCAN-D4": 2.78, "B2GP-PLYP-D3(BJ)": 2.89, "CCSD(T)": 2.89}, {"member": "e⁻ + PCl2(NHtBu) → PCl(NHtBu) + Cl⁻ (X = Cl)", "ωB97M-V": -0.05, "PBE0-D3(BJ)": -0.08, "r²SCAN-D4": -0.15, "B2GP-PLYP-D3(BJ)": -0.11, "CCSD(T)": -0.07}], "agreement": {"margin": 0.05, "all methods": {"on_each_member's_sign": {"agree": 2, "disagree": 0, "too_close_to_tell": 1}, "on_each_pair's_order": {"agree": 3, "disagree": 0}}, "PBE0-D3(BJ) against ωB97M-V": {"on_each_member's_sign": {"agree": 2, "disagree": 0, "too_close_to_tell": 1}, "on_each_pair's_order": {"agree": 3, "disagree": 0}, "mean_difference": -0.00333, "mean_absolute_difference_as_percent_of_the_mean_size": 1.3, "mean_absolute_difference_in_changes_between_members_as_percent_of_their_mean_size": 2.0}, "r²SCAN-D4 against ωB97M-V": {"on_each_member's_sign": {"agree": 2, "disagree": 0, "too_close_to_tell": 1}, "on_each_pair's_order": {"agree": 3, "disagree": 0}, "mean_difference": -0.107, "mean_absolute_difference_as_percent_of_the_mean_size": 5.9, "mean_absolute_difference_in_changes_between_members_as_percent_of_their_mean_size": 2.7}, "B2GP-PLYP-D3(BJ) against ωB97M-V": {"on_each_member's_sign": {"agree": 2, "disagree": 0, "too_close_to_tell": 1}, "on_each_pair's_order": {"agree": 3, "disagree": 0}, "mean_difference": 0.0167, "mean_absolute_difference_as_percent_of_the_mean_size": 4.6, "mean_absolute_difference_in_changes_between_members_as_percent_of_their_mean_size": 7.0}, "CCSD(T) against ωB97M-V": {"on_each_member's_sign": {"agree": 2, "disagree": 0, "too_close_to_tell": 1}, "on_each_pair's_order": {"agree": 3, "disagree": 0}, "mean_difference": -0.00667, "mean_absolute_difference_as_percent_of_the_mean_size": 1.9, "mean_absolute_difference_in_changes_between_members_as_percent_of_their_mean_size": 2.7}}}, {"quantity": "the threshold at 0 K of dissociative ionisation, in eV", "methods_and_checks": ["A threshold is the least energy that an electron has to bring for the parts at rest, with no barrier or resonance calculated, and a negative one means that the step gives out energy. Single points in PySCF, in a triple-zeta basis with diffuse functions (quadruple zeta for CCSD(T)), on ωB97X-D3(BJ) structures, with a shared spin–orbit shift and, unless the value is vertical, zero-point energy. A member may never have been made. Each ion has the lowest form that any start reached. Other isomers weren't searched for, and may lie lower. The check that follows covers only the members that are marked as within it. On 16 measured thresholds of dissociative ionisation (of halomethanes, three hydrides and three carbonyls), ωB97M-V is off by a mean of 0.25 eV (2.1%), which passes the limit of 3% that was set beforehand, as do its trends."], "members": [{"member": "e⁻ + PH2(NHtBu) → PH(NHtBu)⁺ + H + 2 e⁻ (X = H)", "ωB97M-V": 9.76, "PBE0-D3(BJ)": 9.76, "r²SCAN-D4": 9.76, "B2GP-PLYP-D3(BJ)": 9.67, "CCSD(T)": 9.78}, {"member": "e⁻ + PMe2(NHtBu) → PMe(NHtBu)⁺ + CH3 + 2 e⁻ (X = Me)", "ωB97M-V": 9.07, "PBE0-D3(BJ)": 9.07, "r²SCAN-D4": 8.88, "B2GP-PLYP-D3(BJ)": 8.96, "CCSD(T)": 9.09}, {"member": "e⁻ + PCl2(NHtBu) → PCl(NHtBu)⁺ + Cl + 2 e⁻ (X = Cl)", "ωB97M-V": 10.02, "PBE0-D3(BJ)": 10.07, "r²SCAN-D4": 10.04, "B2GP-PLYP-D3(BJ)": 9.91, "CCSD(T)": 9.97}], "agreement": {"margin": 0.05, "all methods": {"on_each_member's_sign": {"agree": 3, "disagree": 0}, "on_each_pair's_order": {"agree": 3, "disagree": 0}}, "PBE0-D3(BJ) against ωB97M-V": {"on_each_member's_sign": {"agree": 3, "disagree": 0}, "on_each_pair's_order": {"agree": 3, "disagree": 0}, "mean_difference": 0.0167, "mean_absolute_difference_as_percent_of_the_mean_size": 0.2, "mean_absolute_difference_in_changes_between_members_as_percent_of_their_mean_size": 5.3}, "r²SCAN-D4 against ωB97M-V": {"on_each_member's_sign": {"agree": 3, "disagree": 0}, "on_each_pair's_order": {"agree": 3, "disagree": 0}, "mean_difference": -0.0567, "mean_absolute_difference_as_percent_of_the_mean_size": 0.7, "mean_absolute_difference_in_changes_between_members_as_percent_of_their_mean_size": 22.1}, "B2GP-PLYP-D3(BJ) against ωB97M-V": {"on_each_member's_sign": {"agree": 3, "disagree": 0}, "on_each_pair's_order": {"agree": 3, "disagree": 0}, "mean_difference": -0.103, "mean_absolute_difference_as_percent_of_the_mean_size": 1.1, "mean_absolute_difference_in_changes_between_members_as_percent_of_their_mean_size": 2.1}, "CCSD(T) against ωB97M-V": {"on_each_member's_sign": {"agree": 3, "disagree": 0}, "on_each_pair's_order": {"agree": 3, "disagree": 0}, "mean_difference": -0.00333, "mean_absolute_difference_as_percent_of_the_mean_size": 0.3, "mean_absolute_difference_in_changes_between_members_as_percent_of_their_mean_size": 7.4}}}, {"quantity": "the threshold at 0 K of dissociative attachment, with the electron on what remains, in eV", "methods_and_checks": ["A threshold is the least energy that an electron has to bring for the parts at rest, with no barrier or resonance calculated, and a negative one means that the step gives out energy. Single points in PySCF, in a triple-zeta basis with diffuse functions (quadruple zeta for CCSD(T)), on ωB97X-D3(BJ) structures, with a shared spin–orbit shift and, unless the value is vertical, zero-point energy. A member may never have been made. Each ion has the lowest form that any start reached. Other isomers weren't searched for, and may lie lower. Thresholds of attachment aren't checked against measurements."], "members": [{"member": "e⁻ + PH2(NHtBu) → PH(NHtBu)⁻ + H (X = H)", "ωB97M-V": 2.48, "PBE0-D3(BJ)": 2.44, "r²SCAN-D4": 2.43, "B2GP-PLYP-D3(BJ)": 2.48, "CCSD(T)": 2.44}, {"member": "e⁻ + PMe2(NHtBu) → PMe(NHtBu)⁻ + CH3 (X = Me)", "ωB97M-V": 2.5, "PBE0-D3(BJ)": 2.48, "r²SCAN-D4": 2.28, "B2GP-PLYP-D3(BJ)": 2.45, "CCSD(T)": 2.41}, {"member": "e⁻ + PCl2(NHtBu) → PCl(NHtBu)⁻ + Cl (X = Cl)", "ωB97M-V": 2.25, "PBE0-D3(BJ)": 2.31, "r²SCAN-D4": 2.3, "B2GP-PLYP-D3(BJ)": 2.21, "CCSD(T)": 2.14}], "agreement": {"margin": 0.05, "all methods": {"on_each_member's_sign": {"agree": 3, "disagree": 0}, "on_each_pair's_order": {"agree": 1, "disagree": 0, "too_close_to_tell": 2}}, "PBE0-D3(BJ) against ωB97M-V": {"on_each_member's_sign": {"agree": 3, "disagree": 0}, "on_each_pair's_order": {"agree": 2, "disagree": 0, "too_close_to_tell": 1}, "mean_difference": 0.0, "mean_absolute_difference_as_percent_of_the_mean_size": 1.7, "mean_absolute_difference_in_changes_between_members_as_percent_of_their_mean_size": 40.0}, "r²SCAN-D4 against ωB97M-V": {"on_each_member's_sign": {"agree": 3, "disagree": 0}, "on_each_pair's_order": {"agree": 1, "disagree": 0, "too_close_to_tell": 2}, "mean_difference": -0.0733, "mean_absolute_difference_as_percent_of_the_mean_size": 4.4, "mean_absolute_difference_in_changes_between_members_as_percent_of_their_mean_size": 108.0}, "B2GP-PLYP-D3(BJ) against ωB97M-V": {"on_each_member's_sign": {"agree": 3, "disagree": 0}, "on_each_pair's_order": {"agree": 2, "disagree": 0, "too_close_to_tell": 1}, "mean_difference": -0.03, "mean_absolute_difference_as_percent_of_the_mean_size": 1.2, "mean_absolute_difference_in_changes_between_members_as_percent_of_their_mean_size": 20.0}, "CCSD(T) against ωB97M-V": {"on_each_member's_sign": {"agree": 3, "disagree": 0}, "on_each_pair's_order": {"agree": 2, "disagree": 0, "too_close_to_tell": 1}, "mean_difference": -0.08, "mean_absolute_difference_as_percent_of_the_mean_size": 3.3, "mean_absolute_difference_in_changes_between_members_as_percent_of_their_mean_size": 28.0}}}]}